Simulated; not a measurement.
{"step": "Ti(CH3)2Cp2* → Ti(CH2)(CH3)Cp2* + H*", "covered_by": "Ti*, 32 in the cell, or 17.6 a nm²", "abbreviations": {"Cp": "cyclopentadienyl, C5H5"}, "face": "C54-TiSi₂(111)", "about": "Part of a network of reactions for the thermal atomic layer deposition of TiSi2 on itself. The slab was cut from the crystal at rev-vdW-DF2's lattice (a = 4.805, b = 8.267, c = 8.541 Å), and is 6.9 Å thick, with its lowest 42% of atoms held and Si outermost. In rev-vdW-DF2 it had the lowest surface energy of 26 endings of 9 low-index faces that aren't polar, each in its smallest cell, at chemical potentials midway between those of the film's equilibria with its two neighbouring solids. In rev-vdW-DF2's tests of this slab with Cl, CO and an adatom, a finer k-mesh than the energies' moved an energy of adsorption by up to 0.01 eV (1.1%), a wider cell (where the site was the same) by 0.006 eV (0.5%), and more held layers by 0.04 eV (3.5%), where the percentages are of those energies' mean size. The film is taken to be this form of the crystal, though it may grow in another, or be amorphous.", "method": "Plane-wave PAW DFT in our DFT code. rev-vdW-DF2 made the structures and vibrations, from starts that learned potentials proposed, and r²SCAN+rVV10, optB88-vdW and RPBE are single points on those structures. optB88-vdW is close kin to rev-vdW-DF2, so their agreement shows little. RPBE has no dispersion, so it binds large fragments too weakly, to the slab and to each other. A star marks what is adsorbed. Energies are electronic, with no zero-point energy unless they say so. PET-MAD ran with D3 dispersion. The slab is Ti32Si64, with its lowest 40 atoms held, in a cell of 1.82 nm² by 27.5 Å, with a dipole correction. Its k-mesh is 2×2 shifted for structures and 2×2 shifted for energies, which are extrapolated from a Gaussian smearing of 0.2 eV. Each energy had a search for lower electronic states. rev-vdW-DF2's also tested for a magnet, and the other methods have spin only where it found one. In a bond or a structure the slab's atoms are marked (s) and the layer's (l), and z is from the slab's highest atom under the layer alone. Atoms count as bonded within 1.22 times the sum of their covalent radii plus 0.1 Å, and hollows of different stacking aren't told apart. Wavenumbers are with the slab held still, so by the reduced mass the stretch of a bond to one of its atoms is too low, by up to about half where that atom is much the lighter. The layer is held still too, so the stretch of a heavy atom's bond to one of its light atoms can be several times too low. The layer serves as the surface. Its atoms stay near their places in the lowest arrangement found in which all touch the slab, and none of the slab's moves by over about 1.8 Å. Each energy is taken against that layer alone. Whatever the equation names is added to the whole layer. Whether such a layer would form, or last at a process's temperature, isn't tested here. Each reactant and product is at its lowest found, in a cell of its own with the whole layer. But Ti(CH3)2Cp2* was sought by landing the free molecule, so a lower form may lie behind a barrier. A path may pass through such a form, and the values still count from the given one.", "the_layer_alone_in_rev-vdW-DF2": {"copies_by_their_bonds": {"Ti to 3 Si and 1 Ti": 8, "Ti to 1 Si": 8, "Ti to 2 Si": 8, "Ti to 4 Si and 2 Ti": 8}, "contacts_of_bonding_length_between_copies": {"Ti–Ti": 104}, "it_rebuilds_the_face": "It moves atoms of the slab by up to about 0.9 Å."}, "search": "The learned potential PET-MAD began 18 scans and 40 guesses with the bonds half made, and refined the lowest. DFT tried 3 of its lowest paths, and a lower one may exist. Moves between sites are taken to be faster than the step.", "known_errors": ["Against 15 barriers of small molecules on Ru, Rh, Ir and NiAl, derived from measurements (three are those of functionals that match molecular beams, one of them RPBE), the mean absolute error was 0.41 eV (46% of the mean size) in rev-vdW-DF2, 0.50 (55%) in r²SCAN+rVV10, 0.35 (39%) in optB88-vdW and 0.16 (18%) in RPBE. On average rev-vdW-DF2 put the 7 from the gas 0.56 eV (77%) too low, the 5 splittings on the surface 0.29 eV (31%) too low and the 3 recombinations 0.28 eV (22%) too high. In rev-vdW-DF2, 29 differences between them of over 0.2 eV (0.87 on average) were 58% off, and 86% had the right sign. So rev-vdW-DF2 missed our pass mark (0.2 eV and 25%, with differences under 50% off and 85% right in sign). RPBE met it. Trends between faces are barely tested. No measured case had a halogen, a precursor or a large ligand, or was on Mo or a silicide.", "In all 26 whole reactions that were checked against tabulated enthalpies (of metal halides, carbonyls and RuO₄), all four methods put the way from the gaseous precursor to the film too far uphill, by a mean 1.6 to 1.9 eV a molecule (47% to 57% of the mean size). Their spread doesn't show this error, and how it's shared among the steps is unknown.", "That check is of clean faces. Among spectators only two values were checked, water's binding among O on Ru and CO's barrier to burning among O on Rh (with 0.44 of a layer, against the measured 0.5), and the mean absolute error was 0.18 eV (20% of the mean size) in rev-vdW-DF2, 0.33 (37%) in r²SCAN+rVV10, 0.18 (21%) in optB88-vdW and 0.27 (30%) in RPBE. These are too few for a pass.", "A lower arrangement may exist. A fragment that is no step's reactant has seldom had such a start.", "Of 161 random states and tops on covered faces, a search twice as long from another seed found one lower by over 0.1 eV for 29 (18%), by 1.12 eV at most, and only a higher one for 25. It found one for 1 of the 2 that had none.", "In 14 random cases with no spin in the narrower cells, VASP's r²SCAN+rVV10 gave the saddles' heights over their two ends within 0.008 eV of this program's on average (1.0% of their mean size), and 0.04 eV at worst."], "outcome": "The top is a saddle that was converged on DFT's forces, with a negative curvature along its mode. DFT relaxations from its two sides gave the structures before and after it. Those could stop at 0.05 eV/Å, so either may be a shelf and no true minimum.", "top_above_the_reactants_eV": {"covered": {"rev-vdW-DF2": 0.27, "r²SCAN+rVV10": 0.29, "optB88-vdW": 0.29, "RPBE": 0.32, "range": "0.05 eV, 17% of their mean size (0.02 eV without RPBE)"}, "clean": {"rev-vdW-DF2": 0.48, "r²SCAN+rVV10": 0.47, "optB88-vdW": 0.63, "RPBE": 0.82}}, "top_above_the_free_molecule_eV": {"covered": {"rev-vdW-DF2": -2.58, "r²SCAN+rVV10": -2.77, "optB88-vdW": -2.51, "RPBE": -0.41, "range": "2.36 eV, 114% of their mean size (0.26 eV without RPBE)", "signs": "agree"}, "clean": {"rev-vdW-DF2": -0.19, "r²SCAN+rVV10": -0.23, "optB88-vdW": -0.18, "RPBE": 1.18}}, "rise_of_the_top_from_the_clean_face_eV": {"rev-vdW-DF2": -2.39, "r²SCAN+rVV10": -2.54, "optB88-vdW": -2.33, "RPBE": -1.59, "range": "0.95 eV, 43% of their mean size (0.21 eV without RPBE)", "signs": "agree"}, "rates": {"about": "By transition-state theory, at kT/h over the highest in free energy of the top and the two sides, with no tunnelling, diffusion or count of equivalent paths. Where two fragments meet, a constant is per site, and is to be multiplied by both coverages. The adsorbate's atoms vibrate harmonically on a rigid slab, with imaginary modes and those under 50 cm⁻¹ raised to that, which understates the entropy of what is loosely bound. They leave out the layer's own vibrations and the entropy of its arrangements. The products apart have no energy here, so no rise to them is counted.", "°C": [200, 300, 400], "forward": {"rev-vdW-DF2_zero_point_change_to_the_top_eV": -0.11, "rev-vdW-DF2_prefactor_over_the_top_at_300_°C_per_s": "4.7e+12", "log10_rate_constant_per_s": {"rev-vdW-DF2": [10.9, 11.2, 11.5], "r²SCAN+rVV10": [10.7, 11.1, 11.4], "optB88-vdW": [10.7, 11.0, 11.3], "RPBE": [10.4, 10.8, 11.1], "range": [0.5, 0.4, 0.4], "range_without_RPBE": [0.2, 0.2, 0.2]}}, "from_the_gas": {"about": "Of an ideal gas that is trapped at every collision, and then either leaves or takes this step, on 15 sites a nm².", "collisions_per_site_and_s_at_10_Pa": [5600.0, 5100.0, 4700.0], "log10_chance_per_collision": {"rev-vdW-DF2": [0.0, 0.0, 0.0], "r²SCAN+rVV10": [0.0, 0.0, 0.0], "optB88-vdW": [0.0, 0.0, 0.0], "RPBE": [0.0, -0.1, -0.4], "range": [0.0, 0.1, 0.4], "range_without_RPBE": [0.0, 0.0, 0.0]}}}, "in_rev-vdW-DF2": {"apart": {"Ti(CH3)2Cp2*": "Ti to 1 Ti; C to 1 Ti (×2); H to 1 Ti; C to 2 Ti (×4); H to 2 Ti; C to 3 Ti"}, "along_the_path": {"before": {"eV_against_the_top_on_the_structures_mesh": -0.28, "parting_C2–H4_Å": 1.15, "bonded": "Ti to 1 Ti; C to 1 Ti (×2); H to 1 Ti; C to 2 Ti (×4); H to 2 Ti; C to 3 Ti"}, "top": {"eV_against_the_top_on_the_structures_mesh": 0.0, "parting_C2–H4_Å": 1.53, "bonded": "Ti to 1 Ti; C to 1 Ti (×2); H to 2 Ti (×2); C to 2 Ti (×4); C to 3 Ti"}, "after": {"eV_against_the_top_on_the_structures_mesh": -0.87, "parting_C2–H4_Å": 2.78, "bonded": "Ti to 1 Ti; C to 1 Ti (×2); H to 3 Ti; H to 1 Ti; C to 2 Ti (×4); H to 2 Ti; C to 3 Ti"}}, "at_the_top": {"bonds_to_the_slab_Å": {"Ti1–Ti(l)": [3.05], "C2–Ti(l)": [2.3], "H4–Ti(l)": [1.84, 2.08], "C6–Ti(l)": [2.55], "C10–Ti(l)": [2.17, 2.35], "C12–Ti(l)": [2.24, 2.34], "C14–Ti(l)": [2.46, 2.5], "H15–Ti(l)": [1.97, 2.0], "C16–Ti(l)": [2.34, 2.38, 2.51], "C18–Ti(l)": [2.21, 2.33]}, "own_bonds_Å": {"Ti1–C2": 2.15, "Ti1–C6": 2.21, "Ti1–C12": 2.58, "C10–C12": 1.5, "Ti1–C14": 2.1, "C12–C14": 1.52, "C14–H15": 1.21, "C14–C16": 1.52, "C10–C18": 1.53, "C16–C18": 1.52, "Ti1–C20": 2.38, "Ti1–C22": 2.34, "C20–C22": 1.43, "Ti1–C24": 2.37, "C22–C24": 1.42, "Ti1–C26": 2.4, "C24–C26": 1.42, "Ti1–C28": 2.41, "C20–C28": 1.41, "C26–C28": 1.42}, "bader_charge_e": -3.03, "bader_charges_e": {"Ti1": 1.66, "C2": -0.7, "C6": -0.51, "C10": -0.42, "C12": -0.44, "C14": -0.45, "C16": -0.46, "C18": -0.43, "C20": -0.14, "C22": -0.16, "C24": -0.14, "C26": -0.13, "C28": -0.12}, "work_function_eV": {"the_layer_alone": 3.52, "with_it": 3.33}, "moment_of_the_cell_μB": {"the_layer_alone": 6.02, "with_it": 1.16}, "wavenumbers_cm-1": "1062i 47 52 56 96 102 133 157 159 216 231 257 266 289 292 303 311 335 362 388 393 416 435 454 462 522 573 587 599 606 644 686 759 761 777 782 783 799 805 820 830 830 854 863 873 883 901 911 929 985 1003 1012 1021 1052 1056 1076 1082 1114 1126 1164 1233 1245 1250 1277 1333 1358 1361 1363 1423 1434 1478 1521 1743 2607 2656 2773 2817 2850 2877 2883 2958 3021 3120 3127 3139 3143 3154", "sum_of_the_atoms_moments_without_their_signs_μB": {"about": "Some moments are opposed, so a change in the cell's moment may be one of their order.", "the_layer_alone": 6.6, "with_it": 5.5}, "structure_Å": "Ti1 0.00 0.00 5.22; C2 -1.67 1.05 4.35; H3 -2.55 0.95 5.01; H4 -2.61 0.79 3.18; H5 -1.43 2.13 4.26; C6 1.80 1.18 4.68; H7 1.34 1.81 3.87; H8 2.32 1.79 5.43; H9 2.46 0.37 4.28; C10 -0.95 -3.39 3.76; H11 -1.46 -3.87 4.63; C12 -1.00 -1.89 3.77; H13 -1.61 -1.49 4.62; C14 0.44 -1.40 3.72; H15 0.63 -0.38 3.10; C16 1.36 -2.56 3.37; H17 2.24 -2.59 4.07; C18 0.50 -3.81 3.52; H19 0.91 -4.52 4.27; C20 0.28 -1.65 6.90; H21 0.47 -2.68 6.61; C22 -1.00 -1.05 7.06; H23 -1.96 -1.54 6.93; C24 -0.81 0.31 7.42; H25 -1.60 1.04 7.62; C26 0.58 0.55 7.48; H27 1.06 1.50 7.70; C28 1.25 -0.66 7.17; H29 2.33 -0.79 7.10; Ti(l) -1.20 -0.11 2.42; Ti(l) -3.15 2.18 1.73; Ti(l) 2.98 1.59 2.47; Ti(l) -2.28 -2.65 1.97; Ti(l) -0.92 -5.07 2.39; Ti(l) 1.66 -1.12 1.56; Ti(l) 3.64 -3.03 2.45; Ti(l) 1.20 -3.71 1.30"}}, "notes": ["Ti(CH3)2Cp2* is bound differently on the clean face (no bond to the slab), so the two faces' values are of unlike states.", "Ti(CH3)2Cp2* is taken as it lands from the gas, with no full bond from its Ti to the slab. A form with one may be much lower, and may be the one in which it lands on another face.", "The two faces' tops are bound in unlike ways, so their difference includes a change of path."], "doubts": ["Some of these results are doubtful; see the notes after them."], "notes_on_the_results": {"doubts": ["Ti(CH3)2Cp2* had the program's warning on its electronic state: changed order.", "On PET-MAD 25 of 112 starts of Ti(CH3)2Cp2* broke up, so it may split as it lands. Its state is only the lowest that stayed whole.", "The top had the program's warning on its electronic state: changed order.", "The layer alone has a moment in r²SCAN+rVV10 that differs from rev-vdW-DF2's by over 2 μB, so that energy may include the slab's own magnetism."]}, "run_times": ["a search for a fragment's layers with the learned potential PET-MAD (139 atoms): 6,732 s on 16 vCPUs (AMD EPYC).", "anneals by molecular dynamics, and relaxations with a learned potential, and not DFT (128 atoms): 128 s on one shared H100.", "relaxations with a learned potential, and not DFT (128 atoms): 1 s on one shared H100.", "rev-vdW-DF2 relaxation of a slab in our DFT code, 5 runs (128 atoms): 562 to 873 s each on 16 vCPUs (AMD EPYC, Intel Xeon).", "rev-vdW-DF2 single point on a slab in our DFT code, with a search for lower electronic states, 4 runs (128 to 157 atoms): 262 to 2,782 s each on 16 vCPUs (AMD EPYC, Intel Xeon).", "a search for a fragment's poses with the learned potential PET-MAD (157 atoms): 2,262 s on 16 vCPUs (AMD EPYC).", "a search for a step's saddles with the learned potential PET-MAD (157 atoms): 1,885 s on 16 vCPUs (Intel Xeon).", "rev-vdW-DF2 search for a saddle and its ends in our DFT code, with the learned potential PET-MAD choosing the steps (157 atoms): 13,763 s on 16 vCPUs (Intel Xeon).", "r²SCAN+rVV10 single point on a slab in our DFT code, with a search for lower electronic states, 2 runs (128 to 157 atoms): 755 to 2,560 s each on 16 vCPUs (AMD EPYC, Intel Xeon).", "optB88-vdW single point on a slab in our DFT code, with a search for lower electronic states, 2 runs (128 to 157 atoms): 408 to 464 s each on 16 vCPUs (AMD EPYC, Intel Xeon).", "RPBE single point on a slab in our DFT code, with a search for lower electronic states, 2 runs (128 to 157 atoms): 278 to 314 s each on 16 vCPUs (AMD EPYC, Intel Xeon).", "rev-vdW-DF2 force constants of an adsorbate by finite differences in our DFT code, 5 runs (157 atoms): 1,932 to 4,524 s each on 16 vCPUs (AMD EPYC, Intel Xeon)."]}